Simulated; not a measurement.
{"formula": "Sr2PtAuIn4", "space_group": "Amm2", "property": "orbital make-up of the electronic states", "method": {"name": "r²SCAN, with Löwdin's projections of the states", "program": "our DFT code", "known_error": "In our tests on 61 crystals, our DFT code and VASP agreed within 0.05 eV on a centre and 1 point on a share nine times in ten, but another choice of orbitals often changes a share by 10 to 60% of itself, and typically moves a centre by 0.1 eV, or by 0.3 for an early metal's d and 0.7 for a metal's p."}, "notes": ["Our DFT code projects the states on free atoms' orbitals, made orthogonal by Löwdin's method, and our own script averages over energy, so counts and shares are approximate.", "A shell's centre is the mean energy of the middle 80% of its filled states, over all its element's atoms, and its marks are the means around their 10% and 90% points. Its count includes its share of the bonds, so a formally empty shell has one too.", "Energies are from the Fermi level, and states are counted down to −12 eV, or −17 for In 5s and In 5p. A shell may have gaps between its marks, so its centre is a mean and needn't be a level. Weight in a distant band can pull a mark far out, and the centre too.", "Densities of states are of both spins, and are converged to about 5%, except beside narrow peaks and in dips. Those at the Fermi level are averaged over about 0.1 eV, so beside a steep edge they take in its tail.", "The rest of the states lies in shells that aren't named, such as most elements' outer s, or in no orbital, as between the atoms. Most metals' empty p shells aren't projected on, so their neighbours' counts and shares take in part of that weight.", "The empty d shell of Sr is projected on for the shares, and not for the counts.", "The d shell of Sr is wide enough to take in part of the neighbours' states, so its weight at the Fermi level can be too high.", "These states are calculated without spin–orbit coupling, which would split Au 5d, In 5p and Pt 5d."], "structure": {"cell": {"a": 7.872, "b": 4.549, "c": 11.243}, "sites": [["Sr", "2a", 0, 0, 0], ["Sr", "2b", 0.5, 0, 0.126], ["Pt", "2a", 0, 0, 0.2799], ["Au", "2b", 0.5, 0, 0.8424], ["In", "4c", 0.1918, 0, 0.7115], ["In", "4c", 0.2986, 0, 0.4137]], "relaxed_in": "r²SCAN", "starting_structure": "a calculated one from the Open Quantum Materials Database"}, "values": {"filled_shells": {"Pt 5d": {"electrons_per_atom": 9.1, "centre_eV": -3.19, "lower_mark_eV": -4.3, "upper_mark_eV": -2.0}, "Au 5d": {"electrons_per_atom": 9.6, "centre_eV": -5.07, "lower_mark_eV": -6.0, "upper_mark_eV": -4.1}, "In 5s": {"electrons_per_atom": 1.3, "centre_eV": -5.54, "lower_mark_eV": -8.1, "upper_mark_eV": -1.6}, "In 5p": {"electrons_per_atom": 2.4, "centre_eV": -2.68, "lower_mark_eV": -6.4, "upper_mark_eV": -0.4}}, "states_at_the_fermi_level_per_eV_per_atom": 0.4, "mean_states_per_eV_per_atom_in_ranges_from_the_fermi_level": {"−1.5 to 0 eV": 0.45, "−0.3 to 0 eV": 0.44, "0 to 0.3 eV": 0.36, "0 to 1.5 eV": 0.33}, "shares_at_the_fermi_level_percent": {"In 5p": 52, "Sr 4d": 23, "In 5s": 8, "Pt 5d": 6, "Au 5d": 2, "the rest": 9}, "states_at_the_fermi_level_per_eV_per_atom_of_its_element": {"Sr 4d": 0.36, "Pt 5d": 0.19, "Au 5d": 0.067, "In 5s": 0.065, "In 5p": 0.42}}, "ground_state": {"method": "r²SCAN", "program": "our DFT code", "energy_above_hull_meV_per_atom": 7, "magnetic_order": "none"}, "notes_on_the_results": {"notes": ["Within 1.5 eV of the Fermi level the density of states, per eV and atom and averaged over about 0.1 eV, is highest (0.59) at −1.15 eV. It stays above half of that from −1.43 to +0.72 eV. Within 1.5 eV of the Fermi level it is lowest (0.26) at the lower end of that range."]}, "run_times": {"this_property": ["Our DFT code, r²SCAN single point with density of states, 2 runs (8 atoms, 405 k-points, 2,304-point k-mesh for the density of states): 56 to 78 s each on 16 vCPUs.", "Of these, the runs added for the analysis of the shells (methods run: r²SCAN) used 15 vCPU-minutes.", "Of these, the runs added for the analysis of the Fermi level (methods run: r²SCAN) used 21 vCPU-minutes.", "A calculation may also rest on runs that weren't added for it."]}}